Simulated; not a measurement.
{"formula": "Ga2AsP", "space_group": "P-4m2", "property": "point defect", "of": {"defect": "Mn on Ga's site"}, "method": {"name": "r²SCAN supercell at one k-point, searched from several starting structures in PBEsol, corrected for its size, and set against HSE06's band edges", "program": "VASP 6.6.1, with our DFT code for the band edges and the permittivity, and pydefect 0.10.1 for the correction", "known_error": "Twenty-nine levels of Ti to Cu, nearly all in tetrahedral semiconductors, were 0.2 eV from measured ones on average, but both in gaps of over 3.5 eV were 0.8 too high; formation energies were 0.5 eV off for Schottky and Frenkel pairs, nearly all in halides, and a like calculation of neutral oxygen vacancies was 0.8 eV off."}, "notes": ["Where Mn has a partly filled d or f shell, its levels are less sure, since r²SCAN misplaces such a shell.", "The remaining notes are on the crystal's structure and ground state.", "The gap in r²SCAN is typically 20 to 30% too narrow, by our tests."], "caution": "Some of these results are doubtful; see the notes after them.", "values": {"host_band_gap_eV": 1.89, "stable_charges": [0, -1], "transition_levels": [{"charges": "0/-1", "above_valence_band_eV": 0.49, "below_conduction_band_eV": 1.41}], "formation_energy_with_fermi_level_at_valence_band_top_eV": {"+1": 1.32, "0": 0.99, "-1": 1.48, "-2": 3.88}, "formation_energy_with_fermi_level_in_mid_gap_eV": 0.53, "growth_for_these_energies": {"favours_the_defect": "most", "chemical_potentials_from_elements_at_0_K_eV": {"Mn": -0.54, "Ga": -0.48}, "in_equilibrium_with": ["the phases into which the crystal would decompose, in its place", "solid GaAs from the Materials Project", "solid MnP from the Materials Project"]}, "unpaired_electrons": {"0": 4, "-1": 5}, "capture_of_a_carrier": {"charge_before": 0, "captures": "electron", "zero_phonon_line_eV": 1.41, "relaxation_energy_eV": 0.17, "mean_phonon_energy_meV": 28, "huang_rhys_factor": null, "classical_barrier_to_nonradiative_capture_eV": null, "emission_peak_if_radiative_eV": 1.24, "emission_width_at_300_K_eV": 0.23}}, "structure": {"cell": {"a": 3.929, "c": 5.559}, "sites": [["Ga", "2g", 0, 0.5, 0.2585], ["As", "1a", 0, 0, 0], ["P", "1c", 0.5, 0.5, 0.5]], "relaxed_in": "r²SCAN", "starting_structure": "an ordered model of a disordered alloy, made by putting other elements into a structure from the Materials Project or the Crystallography Open Database and relaxing it with the learned potential PET-OMat"}, "ground_state": {"method": "r²SCAN", "program": "our DFT code", "energy_above_hull_meV_per_atom": 8, "magnetic_order": "none"}, "notes_on_the_results": {"notes": ["Charges from +4 to −2 were calculated, in a supercell of 48 atoms whose images lie 10.4 Å apart. There, at one mean-value k-point, away from Γ, VASP relaxed 36 defect structures with PBEsol, and then, with r²SCAN, the best at each charge that the defect held. A relaxation stops, often at its first step in the second functional, once it is predicted to gain under 4 meV more in the first or 8 meV in the second, and that gain is counted. One that runs out of steps may have up to 50 meV left. The size correction (after Kumagai and Oba) uses a static permittivity of 12.3.", "Aligned by the mean electrostatic potential, HSE06's valence-band top lies 0.20 eV below r²SCAN's, and its conduction-band bottom 0.14 eV above r²SCAN's, whose gap is 1.55 eV with the supercell's settings. Unless it is said below, a deep level stays put while those edges move, so its depth changes by that edge's shift.", "No positive state was found to be stable in the gap (though the crossing (+1/0) lies only 0.33 eV inside the valence band).", "At a charge of 0, with four unpaired electrons and 89% of the atoms' spin on one Mn, it has 2 P at 2.39 Å and 2 As at 2.46 Å, where Ga had 2 P at 2.38 Å and 2 As at 2.43 Å. At a charge of −1, with five unpaired electrons and 94% of the atoms' spin on one Mn, it has 2 P at 2.40 Å and 2 As at 2.49 Å, where Ga had 2 P at 2.38 Å and 2 As at 2.43 Å.", "These energies put the crystal 8 meV per atom above its competing phases of other formulas, which is within the functional's error, so it is taken as level with them, which narrows the chemical potentials' range or fixes them.", "At a charge of 0 the defect can capture an electron from the conduction-band bottom, which frees 1.41 eV. The atoms then move, by 1.4 amu^½ Å in mass-weighted distance, and give 0.17 eV to phonons, so the emission peaks at 1.24 eV. Of that relaxation, 0.04 eV is the correction for the cell's size, mostly for the ions' polarisation beyond it. The motion and its forces are only those within the cell. By the forces that set off that motion, the phonons' mean energy is 28 meV. That makes the band 0.16 eV wide at half its height in the cold, and 0.23 eV at 300 K. The classical barrier to capture and the Huang–Rhys factor are too sensitive to the small forces that were left on the initial structure to be given. Any error in HSE06's gap passes into these energies. Stiff modes rule the phonons' mean energy, so a Huang–Rhys factor made from it would be a lower bound. This isn't the light of a transition within Mn's own d or f shells, which wasn't calculated. In our tests in GaN, this method's emission peaks were 0.15 to 0.9 eV too low.", "These numbers aren't settled, and are only for information. With the Fermi level at the valence-band top, the formation energy came out at 5.00 eV at a charge of +4 and 2.20 eV at +2.", "Elemental Mn is taken as antiferromagnetic, body-centred cubic δ-Mn. That came out below α-Mn, the real form at room temperature, in the collinear magnetic orders that we calculated. With the Fermi level less than 0.41 eV below the conduction-band bottom its energy is below zero, so it would form until it had pushed the Fermi level back.", "At a charge of +1 and −2, where it isn't stable, the last carriers may be the band's own, which only so small a cell holds near the defect. Only the nearest neighbours are listed, so longer bonds may be left out.", "Another form of this crystal is 4 meV per atom lower, so this one may be unstable to a distortion that this supercell can't hold."]}, "run_times": {"this_property": ["Our DFT code, r²SCAN single point (4 atoms, 96 k-points): 5 s on 4 vCPUs (AMD EPYC).", "Our DFT code, HSE06 single point with band energies (4 atoms, 108 k-points, bands at 1 k-point): 13 s on 16 vCPUs (AMD EPYC).", "Our DFT code, r²SCAN single point with band energies (4 atoms, 216 k-points, bands at 4 k-points): 7 s on 4 vCPUs (AMD EPYC).", "Our DFT code, r²SCAN DFPT Γ-point phonons, permittivity and Born charges with their ground state (4 atoms, 245 k-points, 1,183-point k-mesh for the density and further k-points of its own for the field's response): 41 s on 4 vCPUs (AMD EPYC).", "pydefect, finite-size charge corrections, 36 runs: 2 to 4 s each on 4 vCPUs, summing to 77 s.", "Its runs, timed or not, include those on the perfect crystal, and any on an element, but not those behind its hull of competing phases."]}}